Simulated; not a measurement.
{"formula": "Y2O3", "space_group": "Ia-3", "property": "the elastic constants, and the bulk, shear and Young's moduli", "method": {"name": "small strains, starting from the crystal as relaxed in LDA", "program": "our DFT code", "run_in": "LDA", "as_run": ["Our DFT code strained the relaxed crystal, in LDA."], "in_general": "The cell is strained slightly along each independent direction, its atoms are relaxed, and the elastic constants are read from the stresses, in the ground state's own method and magnetic order. The moduli are Hill's means for a dense polycrystal at 0 K. They say how a perfect crystal gives at first, and nothing of when it yields or breaks. Our DFT code, VASP or ABINIT gives the forces and stresses, and our own scripts fit the constants to them. Outside our DFT code they also relax the atoms, and they correct VASP's stress for its cutoff."}, "notes": ["Our DFT code strained the relaxed crystal, in LDA."], "values": {"bulk_modulus_in_GPa": 160, "shear_modulus_in_GPa": 67, "Young's_modulus_in_GPa": 177}, "structure": {"cell": {"a": 10.455}, "sites": [["Y", "8a", 0, 0, 0], ["Y", "24d", 0.2825, 0, 0.25], ["O", "48e", 0.0987, 0.1406, 0.6297]], "relaxed_in": "LDA", "starting_structure": "a measured one from the Crystallography Open Database"}, "notes_on_the_results": {"notes": ["Elastic constants in GPa (atoms relaxed under strains of about 1%): C₁₁ = 233, C₁₂ = 123, C₄₄ = 76.5.", "A polycrystal, by Hill's mean: bulk modulus 160 GPa, shear modulus 67.1 GPa, Young's modulus 177 GPa, Poisson's ratio 0.32."]}, "run_times": {"this_calculation": ["Our DFT code, LDA relaxation in a fixed cell for the elastic constants, 3 runs (40 atoms, 32 k-points): from 19 s (3 steps) to 44 s (4 steps) on 16 vCPUs, summing to 91 s."]}}